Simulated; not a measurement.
{"formula": "Sr3P2S8", "space_group": "R-3c", "property": "electronic permittivity and Born charges", "method": {"name": "HSE06 perturbation theory, with the ions held, on the structure from r²SCAN+rVV10", "program": "dft", "known_error": "In our tests of HSE06 on 19 crystals without moments, the electronic permittivity was typically 2% from the measured one, and at worst 35% too low."}, "notes": ["The indices and the reflectance, at normal incidence, hold well below the gap and above the vibrations, and the polarisability is by Clausius and Mossotti's relation. A single permittivity is a mean over directions, and the single index and the reflectance follow from the mean electronic permittivity. The principal indices are listed lowest first, and the birefringence is their spread.", "Tensors have x along a and y in the plane of a and b, and a Born tensor is that of the atom at its site's listed position, with a row for each direction of the field. An element's sites are numbered in the structure's order.", "The structure's stability wasn't tested in HSE06.", "The remaining notes are on the crystal's structure and ground state.", "The gap in r²SCAN+rVV10 is typically 20 to 30% too narrow, by our tests."], "caution": "Some of these results are doubtful; see the notes after them.", "structure": {"cell": {"a": 9.213, "c": 27.458}, "sites": [["Sr", "18e", 0.3184, 0, 0.25], ["P", "12c", 0, 0, 0.1588], ["S", "12c", 0, 0, 0.0833], ["S", "36f", 0.0357, 0.2253, 0.683]], "relaxed_in": "r²SCAN+rVV10", "starting_structure": "a guess, made by putting other elements into another crystal's structure, and relaxing or resizing it with learned potentials"}, "values": {"electronic_permittivity": 3.88, "refractive_index": 1.97, "principal_refractive_indices": [1.963, 1.975, 1.975], "birefringence": 0.012, "reflectance_below_the_gap": 0.107, "electronic_polarisability_Å3_per_formula_unit": 39.4, "electronic_permittivity_tensor": [[3.9, 0, 0], [0, 3.9, 0], [0, 0, 3.85]], "born_charges_e": [{"site": "Sr", "mean": 2.4, "tensor": [[2.57, 0, 0], [0, 2.02, -0.62], [0, -0.53, 2.61]]}, {"site": "P", "mean": 2.29, "tensor": [[2.31, 0.03, 0], [-0.03, 2.31, 0], [0, 0, 2.26]]}, {"site": "S1", "mean": -1.51, "tensor": [[-1.3, 0.02, 0], [-0.02, -1.3, 0], [0, 0, -1.94]]}, {"site": "S2", "mean": -1.46, "tensor": [[-1.25, 0.21, -0.03], [0.2, -1.72, -0.19], [-0.03, -0.24, -1.41]]}]}, "ground_state": {"method": "r²SCAN+rVV10", "program": "dft", "energy_above_hull_meV_per_atom": 0, "magnetic_order": "none"}, "notes_on_the_results": {"notes": ["Those differ slightly, which adds to the error of any difference between the runs, and can by itself fail a check.", "The field's k-mesh was a little too coarse. So HSE06's response is corrected by two thirds of the change that r²SCAN shows from that mesh to a converged one, since HSE06's electronic permittivity changed by about that share in our tests. Uncorrected, the mean electronic permittivity is 3.80.", "The remaining notes are on the crystal's structure and ground state.", "An estimate puts this formula's other structure higher. It rests on a stored DFT result in the DFT code's r²SCAN, shifted by a fit to the scale of the DFT code's r²SCAN+rVV10. Only the shift depends on a structure that a learned potential relaxed."]}, "run_times": {"this_property": ["HSE06 single point (26 atoms, 4 k-points): 11 s on 16 vCPUs (AMD EPYC).", "HSE06 DFPT permittivity and Born charges with their ground state (26 atoms, 4 k-points): 5.3 min on 16 vCPUs (AMD EPYC).", "r²SCAN DFPT permittivity and Born charges with their ground state (26 atoms, 4 k-points): 57 s on 16 vCPUs (AMD EPYC).", "r²SCAN DFPT permittivity and Born charges with their ground state (26 atoms, 16 k-points, further k-points of its own for the field's response): 20 s on 16 vCPUs (AMD EPYC).", "Together these used 1.8 vCPU-hours."]}}